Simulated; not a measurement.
{"formula": "CeTeCl", "space_group": "P4/nmm", "property": "effective masses", "method": {"name": "r²SCAN+rVV10 without spin–orbit coupling or phonons, as the bare bands' conductivity masses, averaged over each edge's carriers at 300 K", "program": "The DFT code and BoltzTraP2 26.3.1"}, "notes": ["A carrier's mass is the harmonic mean over directions.", "The distance to the next band is the least at one k-point, among the states within 0.1 eV of the edge.", "Spin–orbit coupling on its heavy atoms can change the masses markedly.", "The moments are held in their order, which a real crystal may have lost at 300 K. Another order, even of nearly the same energy, can halve or double a heavy mass.", "Values are capped at 50 mₑ. A heavier mass is only rough, and the interpolation's noise can make it far too light.", "The calculated cell is nearly 2 copies of a smaller one. That folds the bands, so the next band can be the same one, brought from another wavevector.", "The remaining notes are on the crystal's structure and ground state.", "r²SCAN leaves the 4f electron of trivalent Ce at the Fermi level, which can make an insulator a metal. A partly filled 4f shell has several states in r²SCAN, and a calculation can end in one that is up to 0.1 eV per atom above the lowest.", "The ground state leaves out spin–orbit coupling, which may narrow its gap.", "Beside the open 4f shell of trivalent Ce, Eu or Yb, the gap in r²SCAN+rVV10 usually opens at the 4f levels, and was 4 to 8 times too narrow in our tests on five oxides.", "r²SCAN+rVV10 can choose the wrong magnetic order, or give one to a crystal that really has none."], "caution": "Some of these results are doubtful; see the notes after them.", "structure": {"origin_choice": 2, "cell": {"a": 4.493, "c": 8.219}, "sites": [["Ce", "2c", 0.25, 0.25, 0.2405], ["Te", "2c", 0.25, 0.25, 0.6381], ["Cl", "2a", 0.75, 0.25, 0]], "relaxed_in": "r²SCAN+rVV10", "starting_structure": "a calculated one from the Materials Project"}, "values": {"electron_mass_mₑ": 1.5, "electron_masses_by_direction_mₑ": {"in the ab plane": 1.2, "along c": 2.7}, "electron_density_of_states_mass_mₑ": 1.1, "effective_density_of_conduction_states_at_300_K_per_cm3": 2.7e+19, "distance_to_the_next_conduction_band_of_its_spin_eV": 0.05, "hole_mass_mₑ": 4.3, "hole_masses_by_direction_mₑ": {"in the ab plane": 3.0, "along c": "over 50"}, "hole_density_of_states_mass_mₑ": 3.6, "effective_density_of_valence_states_at_300_K_per_cm3": 1.7e+20, "distance_to_the_next_valence_band_of_its_spin_eV": 0.08}, "ground_state": {"method": "r²SCAN+rVV10", "program": "dft", "energy_above_hull_meV_per_atom": 0, "magnetic_order": "antiferromagnetic", "kind_of_order_is_decided_in_this_method": false}, "notes_on_the_results": {"notes": ["Holes: 2.96 mₑ in the ab plane and 67 along c, with a harmonic mean of 4.34. Their density-of-states mass, with all bands and valleys, is 3.61 mₑ. At the edge's own wavevector, the next band of its spin lies 0.21 eV lower. Among the states within 0.1 eV of the edge, that vertical distance falls to about 0.08 eV.", "The gap of these bands, 0.69 eV, is well under HSE06's, 1.18, so their edges may be other states than the real ones, or have other shapes.", "The conduction band may be cerium's 4f, which r²SCAN misplaces.", "The remaining notes are on the crystal's structure and ground state.", "The magnetic order is undecided, since the lowest states are too close to rank with confidence.", "The gap depends on the order: in r²SCAN+rVV10 and on the same k-points, another state, with a net moment of 1.0 μB per formula unit, has a gap that is 0.09 eV narrower."], "on_the_method": {"known_error": "We have no test on magnets or on bands as narrow as its holes', whose masses depend strongly on the functional, and whose real carriers often hop as small polarons."}}, "run_times": {"this_property": ["r²SCAN+rVV10 single point with band energies, 6 runs (12 atoms, 120 k-points, spin-polarised): from 2.2 min (bands at 25 k-points) to 4.1 min (bands at 320 k-points) on 16 vCPUs (AMD EPYC), summing to 19 min.", "BoltzTraP2, band interpolation and Boltzmann transport (12 atoms, 24 bands, 182 irreducible k-points): 11 s on 4 vCPUs (AMD EPYC).", "Together these used 5.1 vCPU-hours."]}}